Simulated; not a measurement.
{"formula": "(VO)2P2O7", "space_group": "Pbcn", "property": "infrared spectrum", "method": {"name": "r²SCAN+U (U = 1 eV on V), from the harmonic vibrations at Γ and the Born charges, with those charges from Berry phases, and with the electronic permittivity in HSE06", "program": "dft", "known_error": "In our tests of r²SCAN on 200 measured infrared and Raman lines of 41 crystals, half of the frequencies were within 1.6% and nine in ten within 7%, soft ones worst, but no intensity was compared with a measurement; none of those tests was on a magnet."}, "notes": ["In our tests HSE06's electronic permittivity was 5% below the measured one in MnO, and 7 to 25% below PBEsol+U's in four oxides.", "By symmetry, the optical modes are 19Ag + 20B1g + 19B2g + 20B3g, seen in Raman spectra alone; 19B1u + 18B2u + 19B3u, seen in infrared spectra alone; and 19Au, seen in neither.", "Only a few kinds of bond are examined in naming a mode's motion, so it may also stretch others.", "The lines are at their harmonic, transverse frequencies. Stability away from Γ wasn't calculated. Intensities are areas, averaged over directions and for a mole of the formula as it's written. A relative one has the largest as 100, and is null where symmetry forbids the line. Brackets give the direction of the field that is absorbed. Only the main shares of the kinetic energy are given.", "The remaining notes are on the crystal's structure and ground state.", "The measured crystal that matches it was made under high pressure, and may be only metastable at normal pressure.", "r²SCAN+U can choose the wrong magnetic order, or give one to a crystal that really has none.", "A U can give moments to a compound with one d electron that really has none, as it does the metal SrVO₃, and VO₂, whose ions really pair."], "caution": "Some of these results are doubtful; see the notes after them.", "structure": {"cell": {"a": 8.396, "b": 9.525, "c": 7.448}, "sites": [["V", "8d", 0.1905, 0.0036, 0.0352], ["P", "8d", -0.0023, 0.2993, 0.543], ["O", "4c", 0, 0.6625, 0.25], ["O", "8d", 0.0001, 0.1368, 0.5282], ["O", "8d", 0.1554, 0.3524, 0.0358], ["O", "8d", 0.1446, 0.3641, 0.4626], ["O", "8d", 0.1808, 0.0316, 0.2489]], "relaxed_in": "r²SCAN+U (U = 1 eV on V)", "starting_structure": "a measured one from the Crystallography Open Database"}, "values": {"infrared_active_lines": 56, "strongest_line_cm-1": 855, "its_intensity_km_per_mol": 2758, "total_intensity_km_per_mol": 14066, "highest_polar_longitudinal_frequency_cm-1": 1313, "lines": [{"frequency_cm-1": 87, "symmetry": "B3g", "relative_intensity": null, "raman_active": true, "kinetic_energy": "O 88%"}, {"frequency_cm-1": 88, "symmetry": "Ag", "relative_intensity": null, "raman_active": true, "kinetic_energy": "O 86%"}, {"frequency_cm-1": 92, "symmetry": "Au", "relative_intensity": null, "raman_active": false, "kinetic_energy": "O 48%, V 37%, P 15%"}, {"frequency_cm-1": 98, "symmetry": "B1u (∥ c)", "relative_intensity": 0, "raman_active": false, "kinetic_energy": "O 44%, V 38%, P 18%"}, {"frequency_cm-1": 99, "symmetry": "B1g", "relative_intensity": null, "raman_active": true, "kinetic_energy": "O 66%, P 17%, V 17%"}, {"frequency_cm-1": 113, "symmetry": "B3u (∥ a)", "relative_intensity": 0, "raman_active": false, "kinetic_energy": "O 51%, V 33%, P 16%"}, {"frequency_cm-1": 128, "symmetry": "B1u (∥ c)", "relative_intensity": 0, "raman_active": false, "kinetic_energy": "O 82%"}, {"frequency_cm-1": 136, "symmetry": "B3u (∥ a)", "relative_intensity": 0, "raman_active": false, "kinetic_energy": "O 82%, V 16%"}, {"frequency_cm-1": 137, "symmetry": "B3g", "relative_intensity": null, "raman_active": true, "kinetic_energy": "O 83%"}, {"frequency_cm-1": 145, "symmetry": "B3g", "relative_intensity": null, "raman_active": true, "kinetic_energy": "O 68%, P 30%"}, {"frequency_cm-1": 146, "symmetry": "B1g", "relative_intensity": null, "raman_active": true, "kinetic_energy": "O 67%, P 19%"}, {"frequency_cm-1": 149, "symmetry": "B1g", "relative_intensity": null, "raman_active": true, "kinetic_energy": "O 66%, P 24%"}, {"frequency_cm-1": 151, "symmetry": "Ag", "relative_intensity": null, "raman_active": true, "kinetic_energy": "O 78%"}, {"frequency_cm-1": 153, "symmetry": "Au", "relative_intensity": null, "raman_active": false, "kinetic_energy": "O 86%"}, {"frequency_cm-1": 154, "symmetry": "B2g", "relative_intensity": null, "raman_active": true, "kinetic_energy": "O 80%, V 15%"}, {"frequency_cm-1": 157, "symmetry": "B2g", "relative_intensity": null, "raman_active": true, "kinetic_energy": "V 66%, O 32%"}, {"frequency_cm-1": 162, "symmetry": "B3u (∥ a)", "relative_intensity": 0, "raman_active": false, "kinetic_energy": "O 55%, P 27%, V 18%"}, {"frequency_cm-1": 164, "symmetry": "B1u (∥ c)", "relative_intensity": 0, "raman_active": false, "kinetic_energy": "V 48%, O 47%"}, {"frequency_cm-1": 166, "symmetry": "B2u (∥ b)", "relative_intensity": 0, "raman_active": false, "kinetic_energy": "O 86%"}, {"frequency_cm-1": 171, "symmetry": "Ag", "relative_intensity": null, "raman_active": true, "kinetic_energy": "V 58%, O 39%"}, {"frequency_cm-1": 172, "symmetry": "B2u (∥ b)", "relative_intensity": 0, "raman_active": false, "kinetic_energy": "V 49%, O 39%"}, {"frequency_cm-1": 190, "symmetry": "Ag", "relative_intensity": null, "raman_active": true, "kinetic_energy": "O 56%, V 33%"}, {"frequency_cm-1": 193, "symmetry": "B2g", "relative_intensity": null, "raman_active": true, "kinetic_energy": "O 47%, V 46%"}, {"frequency_cm-1": 195, "symmetry": "B3g", "relative_intensity": null, "raman_active": true, "kinetic_energy": "O 51%, V 46%"}, {"frequency_cm-1": 211, "symmetry": "Au", "relative_intensity": null, "raman_active": false, "kinetic_energy": "O 67%, V 32%"}, {"frequency_cm-1": 220, "symmetry": "B1g", "relative_intensity": null, "raman_active": true, "kinetic_energy": "O 90%"}, {"frequency_cm-1": 223, "symmetry": "B3u (∥ a)", "relative_intensity": 0, "raman_active": false, "kinetic_energy": "O 90%"}, {"frequency_cm-1": 226, "symmetry": "Au", "relative_intensity": null, "raman_active": false, "kinetic_energy": "O 76%, V 23%"}, {"frequency_cm-1": 227, "symmetry": "Ag", "relative_intensity": null, "raman_active": true, "kinetic_energy": "V 58%, O 34%"}, {"frequency_cm-1": 228, "symmetry": "B1u (∥ c)", "relative_intensity": 2, "raman_active": false, "kinetic_energy": "V 40%, O 38%, P 22%"}, {"frequency_cm-1": 228, "symmetry": "B2g", "relative_intensity": null, "raman_active": true, "kinetic_energy": "O 83%"}, {"frequency_cm-1": 235, "symmetry": "B3g", "relative_intensity": null, "raman_active": true, "kinetic_energy": "V 47%, O 35%, P 18%"}, {"frequency_cm-1": 238, "symmetry": "Au", "relative_intensity": null, "raman_active": false, "kinetic_energy": "O 78%, P 19%"}, {"frequency_cm-1": 239, "symmetry": "B3u (∥ a)", "relative_intensity": 0, "raman_active": false, "kinetic_energy": "O 54%, V 42%"}, {"frequency_cm-1": 248, "symmetry": "B2g", "relative_intensity": null, "raman_active": true, "kinetic_energy": "O 78%"}, {"frequency_cm-1": 249, "symmetry": "B1g", "relative_intensity": null, "raman_active": true, "kinetic_energy": "O 53%, V 36%"}, {"frequency_cm-1": 251, "symmetry": "B2u (∥ b)", "relative_intensity": 0, "raman_active": false, "kinetic_energy": "O 61%, V 38%"}, {"frequency_cm-1": 255, "symmetry": "B2g", "relative_intensity": null, "raman_active": true, "kinetic_energy": "O 70%, V 22%"}, {"frequency_cm-1": 256, "symmetry": "B3g", "relative_intensity": null, "raman_active": true, "kinetic_energy": "O 57%, V 33%"}, {"frequency_cm-1": 268, "symmetry": "B1u (∥ c)", "relative_intensity": 2, "raman_active": false, "kinetic_energy": "O 91%"}, {"frequency_cm-1": 276, "symmetry": "B1u (∥ c)", "relative_intensity": 0, "raman_active": false, "kinetic_energy": "O 86%"}, {"frequency_cm-1": 276, "symmetry": "Au", "relative_intensity": null, "raman_active": false, "kinetic_energy": "O 55%, V 40%"}, {"frequency_cm-1": 278, "symmetry": "B2u (∥ b)", "relative_intensity": 0, "raman_active": false, "kinetic_energy": "O 86%"}, {"frequency_cm-1": 278, "symmetry": "B1g", "relative_intensity": null, "raman_active": true, "kinetic_energy": "O 63%, V 31%"}, {"frequency_cm-1": 281, "symmetry": "B3u (∥ a)", "relative_intensity": 6, "raman_active": false, "kinetic_energy": "O 85%"}, {"frequency_cm-1": 281, "symmetry": "Ag", "relative_intensity": null, "raman_active": true, "kinetic_energy": "O 86%"}, {"frequency_cm-1": 281, "symmetry": "B2u (∥ b)", "relative_intensity": 0, "raman_active": false, "kinetic_energy": "O 74%, V 23%"}, {"frequency_cm-1": 294, "symmetry": "B1g", "relative_intensity": null, "raman_active": true, "kinetic_energy": "O 85%"}, {"frequency_cm-1": 295, "symmetry": "B3g", "relative_intensity": null, "raman_active": true, "kinetic_energy": "O 94%"}, {"frequency_cm-1": 309, "symmetry": "B3u (∥ a)", "relative_intensity": 9, "raman_active": false, "kinetic_energy": "O 76%, V 23%"}, {"frequency_cm-1": 314, "symmetry": "B2u (∥ b)", "relative_intensity": 2, "raman_active": false, "kinetic_energy": "O 83%, V 16%"}, {"frequency_cm-1": 317, "symmetry": "Ag", "relative_intensity": null, "raman_active": true, "kinetic_energy": "O 81%, P 15%"}, {"frequency_cm-1": 317, "symmetry": "B3g", "relative_intensity": null, "raman_active": true, "kinetic_energy": "V 51%, O 48%"}, {"frequency_cm-1": 320, "symmetry": "B1g", "relative_intensity": null, "raman_active": true, "kinetic_energy": "O 49%, V 45%"}, {"frequency_cm-1": 324, "symmetry": "B3u (∥ a)", "relative_intensity": 5, "raman_active": false, "kinetic_energy": "O 42%, V 36%, P 22%"}, {"frequency_cm-1": 326, "symmetry": "B1u (∥ c)", "relative_intensity": 0, "raman_active": false, "kinetic_energy": "O 72%, V 27%"}, {"frequency_cm-1": 329, "symmetry": "Au", "relative_intensity": null, "raman_active": false, "kinetic_energy": "O 79%, V 18%"}, {"frequency_cm-1": 336, "symmetry": "B2g", "relative_intensity": null, "raman_active": true, "kinetic_energy": "O 87%"}, {"frequency_cm-1": 338, "symmetry": "B2g", "relative_intensity": null, "raman_active": true, "kinetic_energy": "O 84%"}, {"frequency_cm-1": 340, "symmetry": "Ag", "relative_intensity": null, "raman_active": true, "kinetic_energy": "O 59%, V 40%"}, {"frequency_cm-1": 341, "symmetry": "B2u (∥ b)", "relative_intensity": 13, "raman_active": false, "kinetic_energy": "O 71%, V 28%"}, {"frequency_cm-1": 347, "symmetry": "B1u (∥ c)", "relative_intensity": 1, "raman_active": false, "kinetic_energy": "O 58%, V 38%"}, {"frequency_cm-1": 349, "symmetry": "B3g", "relative_intensity": null, "raman_active": true, "kinetic_energy": "O 70%, V 29%"}, {"frequency_cm-1": 349, "symmetry": "B1u (∥ c)", "relative_intensity": 0, "raman_active": false, "kinetic_energy": "O 96%"}, {"frequency_cm-1": 349, "symmetry": "B1g", "relative_intensity": null, "raman_active": true, "kinetic_energy": "O 62%, V 29%"}, {"frequency_cm-1": 352, "symmetry": "Ag", "relative_intensity": null, "raman_active": true, "kinetic_energy": "O 76%"}, {"frequency_cm-1": 354, "symmetry": "B2u (∥ b)", "relative_intensity": 2, "raman_active": false, "kinetic_energy": "O 75%, P 18%"}, {"frequency_cm-1": 358, "symmetry": "B1g", "relative_intensity": null, "raman_active": true, "kinetic_energy": "O 62%, V 32%"}, {"frequency_cm-1": 362, "symmetry": "Au", "relative_intensity": null, "raman_active": false, "kinetic_energy": "O 86%"}, {"frequency_cm-1": 372, "symmetry": "B3g", "relative_intensity": null, "raman_active": true, "kinetic_energy": "O 70%, V 16%"}, {"frequency_cm-1": 373, "symmetry": "B3u (∥ a)", "relative_intensity": 3, "raman_active": false, "kinetic_energy": "O 86%"}, {"frequency_cm-1": 380, "symmetry": "B2g", "relative_intensity": null, "raman_active": true, "kinetic_energy": "O 71%, V 23%"}, {"frequency_cm-1": 384, "symmetry": "Au", "relative_intensity": null, "raman_active": false, "kinetic_energy": "O 71%, V 19%"}, {"frequency_cm-1": 385, "symmetry": "B2g", "relative_intensity": null, "raman_active": true, "kinetic_energy": "O 67%, V 27%"}, {"frequency_cm-1": 386, "symmetry": "B2u (∥ b)", "relative_intensity": 21, "raman_active": false, "kinetic_energy": "O 77%"}, {"frequency_cm-1": 395, "symmetry": "B1g", "relative_intensity": null, "raman_active": true, "kinetic_energy": "O 71%, V 24%"}, {"frequency_cm-1": 399, "symmetry": "Ag", "relative_intensity": null, "raman_active": true, "kinetic_energy": "O 68%, V 25%"}, {"frequency_cm-1": 405, "symmetry": "B3g", "relative_intensity": null, "raman_active": true, "kinetic_energy": "O 66%, V 26%"}, {"frequency_cm-1": 405, "symmetry": "Au", "relative_intensity": null, "raman_active": false, "kinetic_energy": "O 57%, V 34%"}, {"frequency_cm-1": 408, "symmetry": "Ag", "relative_intensity": null, "raman_active": true, "kinetic_energy": "O 84%"}, {"frequency_cm-1": 408, "symmetry": "B3u (∥ a)", "relative_intensity": 32, "raman_active": false, "kinetic_energy": "O 64%, V 29%"}, {"frequency_cm-1": 423, "symmetry": "Au", "relative_intensity": null, "raman_active": false, "kinetic_energy": "O 68%, V 19%"}, {"frequency_cm-1": 424, "symmetry": "B1u (∥ c)", "relative_intensity": 1, "raman_active": false, "kinetic_energy": "O 79%, P 16%"}, {"frequency_cm-1": 427, "symmetry": "B2u (∥ b)", "relative_intensity": 2, "raman_active": false, "kinetic_energy": "O 88%"}, {"frequency_cm-1": 432, "symmetry": "B2g", "relative_intensity": null, "raman_active": true, "kinetic_energy": "O 68%, V 20%"}, {"frequency_cm-1": 435, "symmetry": "B1g", "relative_intensity": null, "raman_active": true, "kinetic_energy": "O 93%"}, {"frequency_cm-1": 441, "symmetry": "B2g", "relative_intensity": null, "raman_active": true, "kinetic_energy": "O 69%, V 28%"}, {"frequency_cm-1": 442, "symmetry": "B1u (∥ c)", "relative_intensity": 0, "raman_active": false, "kinetic_energy": "O 96%"}, {"frequency_cm-1": 445, "symmetry": "B3g", "relative_intensity": null, "raman_active": true, "kinetic_energy": "O 91%"}, {"frequency_cm-1": 451, "symmetry": "B3u (∥ a)", "relative_intensity": 0, "raman_active": false, "kinetic_energy": "O 91%"}, {"frequency_cm-1": 454, "symmetry": "Ag", "relative_intensity": null, "raman_active": true, "kinetic_energy": "O 97%"}, {"frequency_cm-1": 458, "symmetry": "Au", "relative_intensity": null, "raman_active": false, "kinetic_energy": "O 73%, V 23%"}, {"frequency_cm-1": 465, "symmetry": "B2u (∥ b)", "relative_intensity": 1, "raman_active": false, "kinetic_energy": "O 61%, V 24%"}, {"frequency_cm-1": 499, "symmetry": "B3u (∥ a)", "relative_intensity": 2, "raman_active": false, "kinetic_energy": "O 67%, P 32%"}, {"frequency_cm-1": 503, "symmetry": "B1u (∥ c)", "relative_intensity": 1, "raman_active": false, "kinetic_energy": "O 46%, P 41%"}, {"frequency_cm-1": 518, "symmetry": "B1g", "relative_intensity": null, "raman_active": true, "kinetic_energy": "O 62%, P 38%"}, {"frequency_cm-1": 537, "symmetry": "B3g", "relative_intensity": null, "raman_active": true, "kinetic_energy": "O 61%, P 31%"}, {"frequency_cm-1": 540, "symmetry": "B1u (∥ c)", "relative_intensity": 29, "raman_active": false, "kinetic_energy": "O 62%, P 31%"}, {"frequency_cm-1": 542, "symmetry": "B3g", "relative_intensity": null, "raman_active": true, "kinetic_energy": "O 66%, P 31%"}, {"frequency_cm-1": 552, "symmetry": "Au", "relative_intensity": null, "raman_active": false, "kinetic_energy": "O 69%, P 27%"}, {"frequency_cm-1": 557, "symmetry": "B1g", "relative_intensity": null, "raman_active": true, "kinetic_energy": "O 57%, P 30%"}, {"frequency_cm-1": 564, "symmetry": "B2u (∥ b)", "relative_intensity": 0, "raman_active": false, "kinetic_energy": "O 65%, P 24%"}, {"frequency_cm-1": 569, "symmetry": "B3u (∥ a)", "relative_intensity": 0, "raman_active": false, "kinetic_energy": "O 55%, P 31%"}, {"frequency_cm-1": 571, "symmetry": "B2g", "relative_intensity": null, "raman_active": true, "kinetic_energy": "O 73%, P 26%"}, {"frequency_cm-1": 582, "symmetry": "Ag", "relative_intensity": null, "raman_active": true, "kinetic_energy": "O 69%, P 23%"}, {"frequency_cm-1": 595, "symmetry": "Ag", "relative_intensity": null, "raman_active": true, "kinetic_energy": "O 71%, P 24%"}, {"frequency_cm-1": 603, "symmetry": "B3g", "relative_intensity": null, "raman_active": true, "kinetic_energy": "O 74%, P 23%"}, {"frequency_cm-1": 611, "symmetry": "Au", "relative_intensity": null, "raman_active": false, "kinetic_energy": "O 71%, P 25%"}, {"frequency_cm-1": 614, "symmetry": "B3u (∥ a)", "relative_intensity": 8, "raman_active": false, "kinetic_energy": "O 72%, P 25%"}, {"frequency_cm-1": 619, "symmetry": "B2g", "relative_intensity": null, "raman_active": true, "kinetic_energy": "O 74%, P 20%"}, {"frequency_cm-1": 627, "symmetry": "B2u (∥ b)", "relative_intensity": 0, "raman_active": false, "kinetic_energy": "O 73%, P 18%"}, {"frequency_cm-1": 633, "symmetry": "B1g", "relative_intensity": null, "raman_active": true, "kinetic_energy": "O 75%, P 18%"}, {"frequency_cm-1": 645, "symmetry": "B1u (∥ c)", "relative_intensity": 0, "raman_active": false, "kinetic_energy": "O 78%"}, {"frequency_cm-1": 726, "symmetry": "Ag", "relative_intensity": null, "raman_active": true, "kinetic_energy": "P 65%, O 34%"}, {"frequency_cm-1": 738, "symmetry": "B2g", "relative_intensity": null, "raman_active": true, "kinetic_energy": "P 61%, O 36%"}, {"frequency_cm-1": 740, "symmetry": "B2u (∥ b)", "relative_intensity": 5, "raman_active": false, "kinetic_energy": "P 62%, O 38%"}, {"frequency_cm-1": 747, "symmetry": "Au", "relative_intensity": null, "raman_active": false, "kinetic_energy": "P 63%, O 33%"}, {"frequency_cm-1": 854, "symmetry": "B3u (∥ a)", "relative_intensity": 2, "raman_active": false, "kinetic_energy": "O 80%, V 20%"}, {"frequency_cm-1": 855, "symmetry": "B1u (∥ c)", "relative_intensity": 100, "raman_active": false, "kinetic_energy": "O 80%, V 20%"}, {"frequency_cm-1": 859, "symmetry": "Ag", "relative_intensity": null, "raman_active": true, "kinetic_energy": "O 79%, V 20%"}, {"frequency_cm-1": 861, "symmetry": "B2g", "relative_intensity": null, "raman_active": true, "kinetic_energy": "O 79%, V 20%"}, {"frequency_cm-1": 925, "symmetry": "B3u (∥ a)", "relative_intensity": 0, "raman_active": false, "kinetic_energy": "O 79%, P 20%", "motion": "stretches P–O"}, {"frequency_cm-1": 934, "symmetry": "B1u (∥ c)", "relative_intensity": 12, "raman_active": false, "kinetic_energy": "O 76%, P 24%", "motion": "stretches P–O"}, {"frequency_cm-1": 938, "symmetry": "B1g", "relative_intensity": null, "raman_active": true, "kinetic_energy": "O 80%, P 18%", "motion": "stretches P–O"}, {"frequency_cm-1": 947, "symmetry": "B3g", "relative_intensity": null, "raman_active": true, "kinetic_energy": "O 76%, P 16%", "motion": "stretches P–O"}, {"frequency_cm-1": 969, "symmetry": "B2u (∥ b)", "relative_intensity": 74, "raman_active": false, "kinetic_energy": "O 65%, P 34%", "motion": "stretches P–O"}, {"frequency_cm-1": 976, "symmetry": "Au", "relative_intensity": null, "raman_active": false, "kinetic_energy": "O 68%, P 30%", "motion": "stretches P–O"}, {"frequency_cm-1": 990, "symmetry": "B1g", "relative_intensity": null, "raman_active": true, "kinetic_energy": "O 75%, V 17%"}, {"frequency_cm-1": 1008, "symmetry": "Ag", "relative_intensity": null, "raman_active": true, "kinetic_energy": "O 63%, P 36%", "motion": "stretches P–O"}, {"frequency_cm-1": 1013, "symmetry": "Au", "relative_intensity": null, "raman_active": false, "kinetic_energy": "O 74%, V 21%"}, {"frequency_cm-1": 1013, "symmetry": "B2u (∥ b)", "relative_intensity": 1, "raman_active": false, "kinetic_energy": "O 74%, V 21%"}, {"frequency_cm-1": 1022, "symmetry": "B3g", "relative_intensity": null, "raman_active": true, "kinetic_energy": "O 70%, P 22%", "motion": "stretches P–O"}, {"frequency_cm-1": 1028, "symmetry": "B1u (∥ c)", "relative_intensity": 36, "raman_active": false, "kinetic_energy": "O 72%, P 28%", "motion": "stretches P–O"}, {"frequency_cm-1": 1038, "symmetry": "B3u (∥ a)", "relative_intensity": 0, "raman_active": false, "kinetic_energy": "O 71%, P 29%", "motion": "stretches P–O"}, {"frequency_cm-1": 1045, "symmetry": "B2g", "relative_intensity": null, "raman_active": true, "kinetic_energy": "O 77%, P 23%", "motion": "stretches P–O"}, {"frequency_cm-1": 1083, "symmetry": "B3g", "relative_intensity": null, "raman_active": true, "kinetic_energy": "O 79%, P 16%", "motion": "stretches P–O"}, {"frequency_cm-1": 1085, "symmetry": "B1g", "relative_intensity": null, "raman_active": true, "kinetic_energy": "O 89%", "motion": "stretches P–O"}, {"frequency_cm-1": 1104, "symmetry": "B1u (∥ c)", "relative_intensity": 4, "raman_active": false, "kinetic_energy": "O 93%", "motion": "stretches P–O"}, {"frequency_cm-1": 1108, "symmetry": "B3g", "relative_intensity": null, "raman_active": true, "kinetic_energy": "O 92%", "motion": "stretches P–O"}, {"frequency_cm-1": 1109, "symmetry": "Ag", "relative_intensity": null, "raman_active": true, "kinetic_energy": "O 76%, P 24%", "motion": "stretches P–O"}, {"frequency_cm-1": 1112, "symmetry": "B3u (∥ a)", "relative_intensity": 0, "raman_active": false, "kinetic_energy": "O 91%", "motion": "stretches P–O"}, {"frequency_cm-1": 1117, "symmetry": "B2u (∥ b)", "relative_intensity": 35, "raman_active": false, "kinetic_energy": "O 77%, P 23%", "motion": "stretches P–O"}, {"frequency_cm-1": 1121, "symmetry": "Au", "relative_intensity": null, "raman_active": false, "kinetic_energy": "O 77%, P 22%", "motion": "stretches P–O"}, {"frequency_cm-1": 1132, "symmetry": "Ag", "relative_intensity": null, "raman_active": true, "kinetic_energy": "O 65%, P 35%", "motion": "stretches P–O"}, {"frequency_cm-1": 1134, "symmetry": "B3g", "relative_intensity": null, "raman_active": true, "kinetic_energy": "O 61%, P 39%", "motion": "stretches P–O"}, {"frequency_cm-1": 1142, "symmetry": "B2g", "relative_intensity": null, "raman_active": true, "kinetic_energy": "O 58%, P 42%", "motion": "stretches P–O"}, {"frequency_cm-1": 1146, "symmetry": "B1g", "relative_intensity": null, "raman_active": true, "kinetic_energy": "O 68%, P 31%", "motion": "stretches P–O"}, {"frequency_cm-1": 1156, "symmetry": "B1g", "relative_intensity": null, "raman_active": true, "kinetic_energy": "O 67%, P 32%", "motion": "stretches P–O"}, {"frequency_cm-1": 1172, "symmetry": "Au", "relative_intensity": null, "raman_active": false, "kinetic_energy": "O 64%, P 36%", "motion": "stretches P–O"}, {"frequency_cm-1": 1187, "symmetry": "B2u (∥ b)", "relative_intensity": 0, "raman_active": false, "kinetic_energy": "O 61%, P 38%", "motion": "stretches P–O"}, {"frequency_cm-1": 1192, "symmetry": "B3u (∥ a)", "relative_intensity": 95, "raman_active": false, "kinetic_energy": "O 61%, P 39%", "motion": "stretches P–O"}, {"frequency_cm-1": 1213, "symmetry": "B2g", "relative_intensity": null, "raman_active": true, "kinetic_energy": "O 67%, P 32%", "motion": "stretches P–O"}, {"frequency_cm-1": 1227, "symmetry": "B1u (∥ c)", "relative_intensity": 0, "raman_active": false, "kinetic_energy": "O 58%, P 42%", "motion": "stretches P–O"}]}, "ground_state": {"method": "r²SCAN+U", "program": "dft", "energy_above_hull_meV_per_atom": 7, "magnetic_order": "antiferromagnetic"}, "notes_on_the_results": {"notes": ["The second strongest line, at 1192 cm⁻¹, is 95% as strong as the strongest, so a small error could make them change places.", "The Born charges, as means over directions and each element's atoms, are 4.38 for V, 4.23 for P and −1.91 for O. A line's dipole needn't follow from the mean Born charges, since their principal values run from 3.57 to 5.36 for V and from −3.97 to −0.78 for O."]}, "run_times": {"this_property": ["r²SCAN+U finite-difference Γ-point phonons with their ground state (52 atoms, 36 k-points, spin-polarised): 51 min on 16 vCPUs (AMD EPYC).", "r²SCAN+U single point with Berry-phase polarisation, 40 runs (52 atoms, 48 k-points, spin-polarised): 51 to 99 s each on 16 vCPUs (AMD EPYC), summing to 49 min.", "HSE06 single point (52 atoms, 8 k-points, spin-polarised): 12 min on 16 vCPUs (AMD EPYC).", "HSE06 DFPT permittivity and Born charges with their ground state (52 atoms, 8 k-points, further k-points of its own for the field's response, spin-polarised): 12 min on 32 vCPUs (AMD EPYC).", "Together these used 37 vCPU-hours."]}}